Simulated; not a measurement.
{"formula": "Nb4Ga2C", "space_group": "Fd-3m", "property": "electric field gradients and quadrupole couplings", "method": {"name": "r²SCAN", "program": "dft", "known_error": "In our tests on 74 crystals, 83 quadrupole couplings of various elements lay typically 10% from the measured ones, and within 25% four times in five, though small ones can be far off."}, "notes": ["The gradients are for atoms at rest. Vzz is the tensor's principal value of largest size. A coupling is the size of eQVzz/h, for the isotope's tabulated quadrupole moment Q (Stone, IAEA, INDC(NDS)-0833, 2021). A site's number counts its element's sites in the structure's order."], "caution": "Some of these results are doubtful; see the notes after them.", "values": {"sites": {"Nb1": {"Vzz_1e21_V_per_m2": 15.2, "asymmetry": 0.0, "isotope": "93Nb", "quadrupole_coupling_size_MHz": 117, "highest_NQR_line_MHz": 19.6}, "Nb2": {"Vzz_1e21_V_per_m2": 7.45, "asymmetry": 0.41, "isotope": "93Nb", "quadrupole_coupling_size_MHz": 57.6, "highest_NQR_line_MHz": 9.47}, "Ga": {"Vzz_1e21_V_per_m2": 2.82, "asymmetry": 0.0, "Vzz_axis": "along ⟨111⟩", "isotope": "69Ga", "quadrupole_coupling_size_MHz": 11.7, "highest_NQR_line_MHz": 5.83}, "C": {"Vzz_1e21_V_per_m2": -0.42, "asymmetry": 0.0}}}, "structure": {"origin_choice": 2, "cell": {"a": 11.931}, "sites": [["Nb", "16c", 0, 0, 0], ["Nb", "48f", 0.4315, 0.125, 0.125], ["Ga", "32e", 0.2183, 0.2183, 0.2183], ["C", "16d", 0.5, 0.5, 0.5]], "relaxed_in": "r²SCAN", "starting_structure": "a calculated one from the Alexandria database"}, "ground_state": {"method": "r²SCAN", "program": "dft", "energy_above_hull_meV_per_atom": 54, "magnetic_order": "none"}, "notes_on_the_results": {"notes": ["Among the atoms of Ga, Vzz lies along 4 different directions.", "By Löwdin's projections, Ga's p orbital along the axis of Vzz holds 0.76 electrons, and the two across it 0.84 each on average. These counts move charge from anions to cations, so they compare only between sites with like neighbours, and to about 0.03 electron. In our tests an imbalance of under 0.2 electron followed the gradient poorly.", "At Nb1, Nb2 and C, a coarser mesh of k-points may change the gradient by up to a quarter, or by 0.04 × 10²¹ V/m² where it is small."]}, "run_times": {"this_property": ["r²SCAN single point with electric field gradients (28 atoms, 6×6×6 k-mesh): 13 s on 16 vCPUs (AMD EPYC).", "r²SCAN single point with electric field gradients (28 atoms, 5×5×5 k-mesh): 20 s on 4 vCPUs (AMD EPYC).", "r²SCAN single point (28 atoms, 6×6×6 k-mesh): 16 s on 16 vCPUs (AMD EPYC).", "Together these used 9.1 vCPU-minutes."]}}